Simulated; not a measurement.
{"formula": "ZnIn2S4", "space_group": "Fd-3m", "property": "point defect", "of": {"defect": "Zn on In's site"}, "method": {"name": "r²SCAN supercell at one k-point, searched from several starting structures in PBEsol, corrected for its size, and set against HSE06's band edges", "program": "VASP 6.6.1, with our DFT code for the band edges and the permittivity, and pydefect 0.10.1 for the correction"}, "notes": ["This Zn has no valence electron left to give once the defect's charge is −1, so at +3 the further holes are on the host's atoms. Only the nearest neighbours are listed, so longer bonds may be left out.", "The remaining notes are on the crystal's structure and ground state.", "The gap in r²SCAN is typically 20 to 30% too narrow, by our tests."], "caution": "Some of these results are doubtful; see the notes after them.", "values": {"host_band_gap_eV": 2.36, "stable_charges": [3, -1], "transition_levels": [{"charges": "+3/-1", "above_valence_band_eV": 0.7, "below_conduction_band_eV": 1.66}], "formation_energy_with_fermi_level_at_valence_band_top_eV": {"+3": -0.53, "+2": 0.43, "+1": 1.77, "-1": 2.25}, "formation_energy_with_fermi_level_in_mid_gap_eV": 1.07, "growth_for_these_energies": {"favours_the_defect": "most", "chemical_potentials_from_elements_at_0_K_eV": {"Zn": -1.96, "In": -1.92}, "in_equilibrium_with": ["elemental S", "solid In₂S₃ from the Materials Project", "solid ZnS from the Materials Project"]}, "opposite_growth": {"chemical_potentials_from_elements_at_0_K_eV": {"Zn": -0.94, "In": -0.38}, "in_equilibrium_with": ["solid ZnS from the Materials Project", "solid InS from the Materials Project"], "adds_to_formation_energy_eV": 0.51}}, "structure": {"origin_choice": 2, "cell": {"a": 10.641}, "sites": [["Zn", "8a", 0.125, 0.125, 0.125], ["In", "16d", 0.5, 0.5, 0.5], ["S", "32e", 0.254, 0.254, 0.254]], "relaxed_in": "r²SCAN", "starting_structure": "a calculated one from the Materials Project"}, "ground_state": {"method": "r²SCAN", "program": "our DFT code", "energy_above_hull_meV_per_atom": 0, "magnetic_order": "none"}, "notes_on_the_results": {"notes": ["Charges from +3 to −1 were calculated, in a supercell of 56 atoms whose images lie 10.6 Å apart. There, at one mean-value k-point, away from Γ, VASP relaxed 22 defect structures with PBEsol, and then, with r²SCAN, the best at each charge that the defect held. A relaxation stops, often at its first step in the second functional, once it is predicted to gain under 4 meV more in the first or 8 meV in the second, and that gain is counted. One that runs out of steps may have up to 50 meV left. The size correction (after Kumagai and Oba) uses a static permittivity of 13.0.", "Aligned by the mean electrostatic potential, HSE06's valence-band top lies 0.37 eV below r²SCAN's, and its conduction-band bottom 0.12 eV above r²SCAN's, whose gap is 1.87 eV with the supercell's settings. Unless it is said below, a deep level stays put while those edges move, so its depth changes by that edge's shift.", "The level (+3/−1) takes more than one electron at once (negative U), and there the charge +2 lies 0.27 eV higher, +1 lies 0.91 eV higher and 0 lies 0.13 eV higher with its hole self-trapped (and its self-interaction taken out).", "At a charge of −1, it has 6 S at 2.54 Å, where In had 6 S at 2.62 Å. At a charge of +3, it has 4 S at 2.24 to 2.35 Å, where In had 6 S at 2.62 Å (of which 2 S are now 3.33 to 3.45 Å away), and lies 1.1 Å off the site, and one S atom has moved 2.2 Å towards the defect's site, and two S have formed a bond of 2.04 Å.", "The following capture's numbers are only for information, and aren't settled, since one of its two states is never stable. At a charge of 0 the defect can capture an electron from the conduction-band bottom, which frees 1.80 eV. The atoms then move, by 1.7 amu^½ Å in mass-weighted distance, and give 0.23 eV to phonons, so the emission peaks at 1.56 eV. Of that relaxation, 0.13 eV is the correction for the cell's size, mostly for the ions' polarisation beyond it. The motion and its forces are only those within the cell. By the forces that set off that motion, the phonons' mean energy is 26 meV, and so the Huang–Rhys factor is 8.9. That makes the band 0.18 eV wide at half its height in the cold, and 0.27 eV at 300 K. The two states' parabolas cross 2.6 eV up, which is the classical barrier to capture without light. Any error in HSE06's gap passes into these energies. This capture is at the level (0/−1), 0.56 eV above the valence-band top and 1.80 eV below the conduction-band bottom. That isn't among the levels above, since the state at a charge of 0 misses being stable by 0.13 eV where it comes nearest. In that state the hole traps itself. 29% of its orbital is on one S, with 17% in all on two more S, up to 5.1 Å away. The first S's 2 bonds to Zn, of 2.34 to 2.56 Å, lengthen by between 0.02 and 0.13 Å, and its 2 bonds to In, of 2.59 Å, lengthen by 0.06 Å.", "At a charge of −1 at least one starting structure didn't settle, or rearranged the whole cell, and is left out.", "With the Fermi level at the valence-band top, the formation energy is 1.69 eV at a charge of 0. By these runs that charge is never stable.", "With the Fermi level less than 0.18 eV above the valence-band top, or less than 0.10 eV below the conduction-band bottom, its energy is below zero, so it would form until it had pushed the Fermi level back."], "on_the_method": {"known_error": "This sort of defect wasn't checked systematically, but donors' levels deeper than 0.1 eV were 0.4 eV from measured ones on average, and anion vacancies' 0.6 eV; formation energies were 0.5 eV off for Schottky and Frenkel pairs, nearly all in halides, and a like calculation of neutral oxygen vacancies was 0.8 eV off."}}, "run_times": {"this_property": ["Our DFT code, r²SCAN single point (14 atoms, 3×3×3 k-mesh): 7 s on 4 vCPUs (Intel Xeon).", "Our DFT code, HSE06 single point with band energies (14 atoms, 3×3×3 k-mesh, bands at 1 k-point): 37 s on 16 vCPUs (Intel Xeon).", "Our DFT code, r²SCAN single point with band energies (14 atoms, 4×4×4 k-mesh, bands at 4 k-points): 8 s on 4 vCPUs (Intel Xeon).", "Our DFT code, r²SCAN DFPT Γ-point phonons, permittivity and Born charges with their ground state (14 atoms, 4×4×4 k-mesh, further k-points of its own for the field's response): 37 s on 16 vCPUs (AMD EPYC).", "pydefect, finite-size charge corrections, 29 runs: 2 to 5 s each on 4 vCPUs, summing to 82 s.", "Its runs, timed or not, include those on the perfect crystal, and any on an element, but not those behind its hull of competing phases."]}}